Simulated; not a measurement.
{"formula": "Pd2RhO4", "space_group": "C2/m", "property": "magnetic ordering temperature, exchange couplings and magnons", "method": {"name": "r²SCAN linear response, with a classical Monte Carlo", "program": "The DFT code and UppASD 6.0.2"}, "notes": ["These values belong to the calculated collinear order, which may well not be the real one, and another order would have others.", "The spins are turned slightly, with all the electrons free to relax, and the energy is mapped on E = −Σ J e·e over pairs of unit vectors, so a positive J favours parallel spins.", "The model leaves out anisotropy, which can hold a collinear order against a small gain.", "The Curie–Weiss temperature is much rougher than an ordering temperature, and can have the wrong sign where couplings compete.", "A coupling's neighbours are the number of such pairs that an atom of its first site has, on average.", "An element's sites are numbered as they come in the structure.", "The remaining notes are on the crystal's structure and ground state.", "Without a U, r²SCAN can turn an insulating oxide or halide with moments into a metal.", "r²SCAN can give a metal moments that are too large, or that the real one lacks, and can choose the wrong order."], "caution": "Some of these results are doubtful; see the notes after them.", "values": {"curie_temperature_K": null, "mean_field_temperature_K": null, "curie_weiss_temperature_K": 205, "model_keeps_the_order": false, "magnon_bandwidth_meV": null, "mean_spins_with_what_they_induce_μB": {"Rh": 0.95}, "chief_couplings": [{"pair": "Rh–Rh", "distance_Å": 3.12, "neighbours": 2, "J_meV": 22.3}, {"pair": "Rh–Rh", "distance_Å": 4.37, "neighbours": 2, "J_meV": 4.3}, {"pair": "Rh–Rh", "distance_Å": 6.34, "neighbours": 4, "J_meV": 0.47}, {"pair": "Rh–Rh", "distance_Å": 7.73, "neighbours": 4, "J_meV": -0.5}, {"pair": "Rh–Rh", "distance_Å": 8.75, "neighbours": 6, "J_meV": -0.43}, {"pair": "Rh–Rh", "distance_Å": 9.8, "neighbours": 4, "J_meV": 0.9}]}, "structure": {"cell": {"a": 12.13, "b": 3.12, "c": 4.374, "beta": 109.97}, "sites": [["Pd", "4i", 0.2945, 0, 0.3422], ["Rh", "2a", 0, 0, 0], ["O", "4i", 0.153, 0, 0.9294], ["O", "4i", 0.4427, 0, 0.7086]], "relaxed_in": "r²SCAN", "starting_structure": "a calculated one from the Alexandria database"}, "ground_state": {"method": "r²SCAN", "program": "dft", "energy_above_hull_meV_per_atom": 109, "magnetic_order": "ferromagnetic", "kind_of_order_is_decided_in_this_method": false}, "notes_on_the_results": {"notes": ["An oxide or a halide without a gap is often a false metal, whose couplings can be far from the real crystal's.", "In this calculation it is a metal. The moment on O2 (0.19 μB) counts as induced, and not as a spin. Induced moments are by Hirshfeld's partitioning.", "All of one atom's couplings add up to: Rh +53.0 meV. The model fades them out between 12 and 24 Å, and each sum is of the faded ones, though the chief couplings are given whole.", "Cooled in UppASD, the model ends in another collinear order, 0.36 meV per spin below this order. That gain is 1.3% of the cooled state's energy. In that state the Rh–Rh pairs at 7.73 Å that are parallel in this order have a mean cosine of −1.00, and the Rh–Rh pairs at 9.80 Å that are parallel in this order have a mean cosine of −1.00.", "In a classical Monte Carlo (UppASD) the cooled state orders at 91 K, against 208 K in mean field. Since that state isn't the collinear order that was calculated, neither of its temperatures is given as a value. Couplings from small turns may not hold so far from the calculated order, so they suggest only that turning some spins would lower it. Moments this small change their size as they turn, which the model leaves out, so the temperatures may be wrong by a factor of two or more.", "The response is on a k-mesh of 1,296 points, with a smearing of 0.1 eV.", "A metal's distant couplings converge slowly. In our test on 142 metals of up to 16 atoms, by the force theorem, a k-mesh 1.5 times as fine, with the couplings faded out by 36 Å, changed the mean-field temperature by a median 1%. It changed those stiffnesses and magnon speeds that we would give as values by a median 3%, and one in ten by over 14%, and it reversed the order's stability against small turns in 9 of the metals.", "The remaining notes are on the crystal's structure and ground state.", "The magnetic order is undecided, since the lowest states are too close to rank with confidence.", "The ground state leaves out spin–orbit coupling, which is strong on Rh, and can change or remove the moments, and with them the order and any gap."]}, "run_times": {"this_property": ["r²SCAN single point (7 atoms, 200 k-points, spin-polarised, light settings): 10 s on 4 vCPUs (Intel Xeon).", "r²SCAN single point with exchange couplings (7 atoms, 1,296 k-points, spin-polarised): 9.8 min on 8 vCPUs (Intel Xeon).", "UppASD, classical Heisenberg Monte Carlo temperature scan with the model's ground state (1 spin and 370 couplings per cell, supercells of some thousands of spins): 5.8 min on 2 vCPUs (AMD EPYC).", "Together these used 91 vCPU-minutes."]}}